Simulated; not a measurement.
{"material": "amorphous Tb₂O₃ on monolayer WS₂", "family": "amorphous insulators on monolayer channels", "design": {"channel": "WS2", "host": "Tb", "guest": null, "share": 0.3, "nitrogen": 0}, "what": "one periodic stack of partly crystallised Tb₂O₃ and monolayer WS₂, with two interfaces", "formula": "Tb42W12H8O67S24", "method": "A stack is periodic, with one perfect trigonal prismatic sheet of 12 formula units between the two faces of a film of the insulator. The film was melted and quenched alone by the learned potential PET-MAD, with every mass set to 25 u, and four hydrogens on each face, which extra anions balance (two H₂O in an oxide). Restraints kept it within 21 Å, the anions apart, and each hydrogen on an anion near its face. That potential, with D3's dispersion, laid the sheet on the film and set the stack's height. Then r²SCAN+rVV10 relaxed its atoms for up to about eight steps at Γ, and r²SCAN at one other k-point lined up the sheet and the film's middle by the potentials at their atoms. The insulator's edges are medians over 6 cells of the glass alone, which PET-MAD quenched and r²SCAN relaxed. They are from PBE0 with 1/ε∞ of exact exchange, in one snapshot of PET-MAD's zero-point and 300 K vibrations. The sheet is cut from the 2H crystal, as r²SCAN+rVV10 relaxes that. Its edges are the free sheet's in HSE06, each moved as spin–orbit coupling moves r²SCAN's. The code is our DFT code, but for the crystal, the spin–orbit shifts and the glass's ε∞, which are VASP's.", "check_against_measurements": {"summary": "This method failed its check, against 20 barriers for holes by photoemission on MoS₂ and WS₂ of one or more layers. A change of insulator was 1.31 eV off (root mean square), where 0.5 was allowed and predicting no change gives 1.28. The values were 1.0 eV off, and the worst, one each of TiO₂ and ZnO, 2.5 eV. Three changes of channel on silica were 0.95 eV off, against 0.57. Six conduction edges by internal photoemission were from 0.4 eV too low to 1.4 eV too high. These figures are from before hydrogen was tethered to the anions in the melt. The channel's gap, which the barrier for electrons subtracts, is unchecked, as are the density, the permittivity and the bonds.", "properties": {}}, "known_limit": "Where our DFT code holds a lanthanide's 4f shell in the core, it uses pslibrary's PAW files with an added f projector. That projector was set by agreement with VASP, so a repeat in VASP isn't wholly independent.", "caveats": ["The barriers rest on the dipoles of the film's faces, which the potential and the assumed amount of hydrogen set, and the standard errors leave that out. The potential feels no long-range field, and nothing keeps a film unpolarised. So a stack's barriers are for the film's middle, between faces whose own can differ by 2 eV. An insulator that is grown on a sheet may meet it quite differently, and its screening of the sheet's gap isn't included.", "A stack has a gap if r²SCAN gives it over 0.3 eV at its one k-point. The others are averaged in, and the mean is unsound if they are the majority.", "The learned potential treated Tb as Y. DFT has Tb with its 4f shell in the core, so the edges leave out any 4f levels.", "By our own rule, a cell is partly crystallised if its cations' strongest Bragg peak is over half a perfect crystal's. Glassy ones have 0.15 to 0.4 of it, and some lie between.", "The hybrid's gaps of these glasses can miss those of real films by about 2 eV either way. Silica's is 9.9 eV against a measured 8.9 (Afanas'ev and Stesmans, 2000).", "The quick quench leaves defects in some films, such as molecules of water, or silicon with under four anions."], "this_stack": {"electron_barrier_ev": 2.713, "hole_barrier_ev": 0.355, "r2scan_gap_at_one_k_point_ev": 1.501}, "mean_of_all_stacks": {"electron_barrier_ev": 2.764, "hole_barrier_ev": 0.304, "percent_with_a_gap": 100.0}, "partly_crystallised": true, "strongest_bragg_peak_of_the_cations": 0.523, "closest_pair_across_without_hydrogen": {"atoms": "S–O", "angstrom": 2.77}, "hydrogens_on_no_anion": 0, "oxygens_with_two_or_more_hydrogens": 0, "quench_ps": 14.4, "structure_from_learned_potential": {"lattice_angstrom": [[10.97, 0.0, 0.0], [-5.485, 9.5, 0.0], [0.0, 0.0, 23.939]], "sites_fractional": [["W", 0.1479, 0.6382, 0.0576], ["S", 0.8135, 0.3043, 0.9922], ["S", 0.8159, 0.3051, 0.1232], ["W", 0.315, 0.9715, 0.0578], ["S", 0.9811, 0.6371, 0.9921], ["S", 0.9817, 0.6391, 0.1226], ["W", 0.1502, 0.1375, 0.0557], ["S", 0.815, 0.8048, 0.9912], ["S", 0.8156, 0.8049, 0.1223], ["W", 0.315, 0.4711, 0.0566], ["S", 0.9805, 0.1383, 0.9921], ["S", 0.9832, 0.1379, 0.1199], ["W", 0.4793, 0.8033, 0.0585], ["S", 0.1482, 0.4722, 0.9918], ["S", 0.1481, 0.4709, 0.1221], ["W", 0.4821, 0.3046, 0.0574], ["S", 0.1499, 0.9703, 0.9913], ["S", 0.1481, 0.9726, 0.122], ["W", 0.6492, 0.6382, 0.057], ["S", 0.3169, 0.3053, 0.9909], ["S", 0.3136, 0.3034, 0.1214], ["W", 0.8141, 0.9694, 0.0571], ["S", 0.482, 0.6389, 0.992], ["S", 0.4824, 0.6378, 0.1215], ["W", 0.6485, 0.1393, 0.0583], ["S", 0.3152, 0.8051, 0.9926], ["S", 0.3136, 0.8048, 0.1234], ["W", 0.8145, 0.4709, 0.0579], ["S", 0.4826, 0.1381, 0.9925], ["S", 0.4811, 0.1382, 0.1235], ["W", 0.9819, 0.805, 0.0568], ["S", 0.6487, 0.4711, 0.9921], ["S", 0.6474, 0.4717, 0.1231], ["W", 0.981, 0.3062, 0.0569], ["S", 0.6443, 0.9687, 0.9953], ["S", 0.6493, 0.9718, 0.1228], ["O", 0.9857, 0.7273, 0.6252], ["Tb", 0.9001, 0.0822, 0.7212], ["Tb", 0.9434, 0.6607, 0.4376], ["Tb", 0.4989, 0.621, 0.64], ["Tb", 0.1569, 0.6721, 0.6593], ["Tb", 0.3826, 0.3379, 0.3985], ["O", 0.3415, 0.0601, 0.5587], ["O", 0.578, 0.1056, 0.6251], ["O", 0.8973, 0.1055, 0.416], ["Tb", 0.4857, 0.4392, 0.2725], ["O", 0.8912, 0.1491, 0.6315], ["O", 0.7923, 0.7053, 0.7916], ["O", 0.108, 0.0795, 0.8717], ["Tb", 0.6573, 0.1497, 0.8207], ["Tb", 0.0219, 0.3493, 0.4261], ["O", 0.5224, 0.9001, 0.7847], ["O", 0.9526, 0.3329, 0.3381], ["O", 0.9703, 0.4349, 0.6344], ["O", 0.0841, 0.8826, 0.3835], ["Tb", 0.4114, 0.6988, 0.3767], ["Tb", 0.34, 0.1734, 0.8522], ["O", 0.537, 0.8288, 0.615], ["Tb", 0.1436, 0.3971, 0.2825], ["O", 0.4881, 0.2461, 0.697], ["O", 0.5683, 0.2955, 0.2789], ["O", 0.0791, 0.3486, 0.5355], ["O", 0.2316, 0.6082, 0.316], ["Tb", 0.2886, 0.9886, 0.4375], ["O", 0.2326, 0.9377, 0.2759], ["O", 0.7134, 0.0277, 0.5296], ["Tb", 0.9744, 0.1798, 0.8679], ["Tb", 0.2542, 0.2954, 0.5239], ["O", 0.263, 0.2404, 0.619], ["O", 0.6343, 0.8674, 0.3619], ["O", 0.0933, 0.5784, 0.4458], ["O", 0.661, 0.146, 0.3612], ["O", 0.3751, 0.5215, 0.5619], ["Tb", 0.2462, 0.1465, 0.7154], ["Tb", 0.7914, 0.5763, 0.5837], ["O", 0.4665, 0.7472, 0.47], ["O", 0.0164, 0.9588, 0.717], ["O", 0.3535, 0.1338, 0.367], ["Tb", 0.4648, 0.0633, 0.3075], ["O", 0.3457, 0.3042, 0.781], ["O", 0.7883, 0.7652, 0.435], ["O", 0.6592, 0.5392, 0.6596], ["O", 0.3486, 0.8692, 0.3738], ["O", 0.4106, 0.0048, 0.8651], ["O", 0.8943, 0.3111, 0.828], ["O", 0.508, 0.0703, 0.474], ["Tb", 0.7473, 0.7481, 0.3434], ["Tb", 0.1227, 0.3457, 0.6344], ["Tb", 0.4727, 0.9485, 0.5568], ["O", 0.3235, 0.8618, 0.6979], ["O", 0.6254, 0.0312, 0.2582], ["Tb", 0.9772, 0.976, 0.4559], ["O", 0.7421, 0.083, 0.8914], ["O", 0.2412, 0.0144, 0.787], ["O", 0.2666, 0.4409, 0.4414], ["O", 0.6848, 0.6359, 0.2575], ["O", 0.5714, 0.2905, 0.8273], ["Tb", 0.59, 0.6212, 0.4897], ["O", 0.8643, 0.9987, 0.8074], ["Tb", 0.7594, 0.3095, 0.6757], ["Tb", 0.5774, 0.4268, 0.7568], ["Tb", 0.7783, 0.9307, 0.5923], ["Tb", 0.2852, 0.833, 0.7894], ["O", 0.905, 0.6064, 0.3462], ["Tb", 0.2686, 0.4611, 0.7671], ["Tb", 0.8765, 0.7121, 0.7076], ["O", 0.2696, 0.5454, 0.6739], ["O", 0.1157, 0.2634, 0.7198], ["Tb", 0.6347, 0.317, 0.4752], ["Tb", 0.124, 0.9109, 0.572], ["O", 0.6854, 0.7027, 0.5688], ["Tb", 0.8124, 0.0862, 0.3166], ["O", 0.5056, 0.5581, 0.3518], ["Tb", 0.4764, 0.242, 0.6082], ["O", 0.3326, 0.4761, 0.2259], ["O", 0.4968, 0.5879, 0.7473], ["O", 0.7173, 0.865, 0.6966], ["O", 0.7695, 0.5497, 0.4954], ["O", 0.4718, 0.3758, 0.4961], ["Tb", 0.6646, 0.0218, 0.4357], ["Tb", 0.1441, 0.747, 0.3268], ["O", 0.0633, 0.742, 0.8558], ["O", 0.192, 0.3746, 0.8586], ["Tb", 0.012, 0.9055, 0.8138], ["Tb", 0.5465, 0.9513, 0.6909], ["Tb", 0.6513, 0.7928, 0.7828], ["Tb", 0.1424, 0.0476, 0.3182], ["O", 0.7029, 0.3468, 0.5762], ["O", 0.2031, 0.1483, 0.4532], ["O", 0.8205, 0.2917, 0.4676], ["O", 0.9108, 0.9516, 0.312], ["O", 0.9807, 0.9909, 0.5482], ["O", 0.6189, 0.3939, 0.3959], ["O", 0.2474, 0.7567, 0.5708], ["Tb", 0.8501, 0.2565, 0.5554], ["Tb", 0.9693, 0.5319, 0.8047], ["O", 0.9667, 0.2049, 0.2444], ["Tb", 0.7518, 0.3733, 0.3351], ["O", 0.0561, 0.7081, 0.741], ["O", 0.1942, 0.5996, 0.7971], ["O", 0.7985, 0.4634, 0.7392], ["O", 0.0861, 0.8448, 0.4891], ["O", 0.2546, 0.2935, 0.3163], ["Tb", 0.2538, 0.6011, 0.5106], ["O", 0.7285, 0.1448, 0.732], ["H", 0.366, 0.5593, 0.2034], ["H", 0.9637, 0.1558, 0.2107], ["H", 0.7446, 0.668, 0.2252], ["H", 0.6281, 0.0144, 0.219], ["H", 0.1922, 0.4575, 0.8721], ["H", 0.0744, 0.7434, 0.8958], ["H", 0.4161, 0.9683, 0.901], ["H", 0.6886, 0.9887, 0.9052]]}, "structure_after_r2scan": {"lattice_angstrom": [[10.97, 0.0, 0.0], [-5.485, 9.5, 0.0], [0.0, 0.0, 23.939]], "sites_fractional": [["W", 0.0921, 0.6168, 0.0577], ["S", 0.7585, 0.2847, 0.9918], ["S", 0.7591, 0.2836, 0.1238], ["W", 0.2583, 0.9501, 0.058], ["S", 0.9249, 0.6161, 0.9922], ["S", 0.9259, 0.6176, 0.1233], ["W", 0.0942, 0.1168, 0.0571], ["S", 0.7601, 0.7838, 0.9907], ["S", 0.7586, 0.7846, 0.1222], ["W", 0.2595, 0.4502, 0.0568], ["S", 0.9285, 0.1185, 0.9921], ["S", 0.9248, 0.1157, 0.1215], ["W", 0.4244, 0.7836, 0.0564], ["S", 0.092, 0.4507, 0.9916], ["S", 0.0935, 0.4501, 0.1232], ["W", 0.4256, 0.2842, 0.0581], ["S", 0.093, 0.9499, 0.9916], ["S", 0.0921, 0.9505, 0.1235], ["W", 0.5927, 0.6179, 0.0564], ["S", 0.2605, 0.2836, 0.9914], ["S", 0.2584, 0.2837, 0.123], ["W", 0.7584, 0.9498, 0.056], ["S", 0.4252, 0.6168, 0.9905], ["S", 0.4267, 0.6193, 0.1207], ["W", 0.593, 0.1184, 0.0575], ["S", 0.257, 0.7838, 0.9916], ["S", 0.2592, 0.7834, 0.1232], ["W", 0.7587, 0.4499, 0.0581], ["S", 0.4249, 0.118, 0.9926], ["S", 0.4258, 0.117, 0.1236], ["W", 0.926, 0.7842, 0.0573], ["S", 0.5924, 0.4496, 0.9919], ["S", 0.5919, 0.452, 0.1233], ["W", 0.9252, 0.2846, 0.0574], ["S", 0.5897, 0.9501, 0.9921], ["S", 0.5921, 0.9495, 0.1219], ["O", 0.0063, 0.7493, 0.6245], ["Tb", 0.9183, 0.0993, 0.719], ["Tb", 0.9598, 0.65, 0.4425], ["Tb", 0.5198, 0.6345, 0.642], ["Tb", 0.1717, 0.6867, 0.6569], ["Tb", 0.4021, 0.3381, 0.3981], ["O", 0.3468, 0.0586, 0.5479], ["O", 0.5754, 0.1097, 0.6243], ["O", 0.899, 0.1185, 0.4222], ["Tb", 0.5049, 0.4347, 0.2722], ["O", 0.9048, 0.1653, 0.6291], ["O", 0.81, 0.716, 0.7926], ["O", 0.125, 0.093, 0.8732], ["Tb", 0.6743, 0.1615, 0.8185], ["Tb", 0.0477, 0.3635, 0.4241], ["O", 0.5394, 0.914, 0.7851], ["O", 0.9718, 0.3301, 0.3346], ["O", 0.9903, 0.4493, 0.6272], ["O", 0.1082, 0.8751, 0.3874], ["Tb", 0.4173, 0.6818, 0.3805], ["Tb", 0.3579, 0.1889, 0.8496], ["O", 0.5578, 0.8411, 0.6144], ["Tb", 0.1619, 0.3854, 0.2804], ["O", 0.5019, 0.2716, 0.6903], ["O", 0.586, 0.2905, 0.2798], ["O", 0.0978, 0.3611, 0.5268], ["O", 0.2516, 0.5973, 0.3149], ["Tb", 0.3005, 0.9861, 0.4432], ["O", 0.2492, 0.9274, 0.2799], ["O", 0.7269, 0.0467, 0.5289], ["Tb", 0.9876, 0.1918, 0.8679], ["Tb", 0.2505, 0.2789, 0.5209], ["O", 0.2519, 0.2066, 0.6138], ["O", 0.6454, 0.8572, 0.3613], ["O", 0.1476, 0.6098, 0.4354], ["O", 0.6791, 0.1474, 0.3665], ["O", 0.3669, 0.5021, 0.5717], ["Tb", 0.2637, 0.1593, 0.7126], ["Tb", 0.8117, 0.5874, 0.5846], ["O", 0.492, 0.7578, 0.4748], ["O", 0.0321, 0.9737, 0.7171], ["O", 0.3726, 0.1289, 0.3695], ["Tb", 0.4832, 0.0543, 0.312], ["O", 0.364, 0.3197, 0.7796], ["O", 0.7938, 0.7572, 0.436], ["O", 0.6844, 0.5633, 0.6609], ["O", 0.3783, 0.8708, 0.3775], ["O", 0.4278, 0.0198, 0.8643], ["O", 0.909, 0.3226, 0.8269], ["O", 0.5281, 0.0773, 0.4733], ["Tb", 0.7578, 0.734, 0.3461], ["Tb", 0.1509, 0.3667, 0.63], ["Tb", 0.4837, 0.9525, 0.5559], ["O", 0.3388, 0.8757, 0.6979], ["O", 0.6601, 0.0417, 0.2609], ["Tb", 0.9841, 0.9727, 0.4447], ["O", 0.7532, 0.0949, 0.8954], ["O", 0.2589, 0.0296, 0.7863], ["O", 0.3036, 0.4591, 0.4403], ["O", 0.7114, 0.6302, 0.2572], ["O", 0.5914, 0.3049, 0.8247], ["Tb", 0.607, 0.6172, 0.4897], ["O", 0.8803, 0.0154, 0.8072], ["Tb", 0.7739, 0.319, 0.6708], ["Tb", 0.5973, 0.4435, 0.7532], ["Tb", 0.7948, 0.9466, 0.5878], ["Tb", 0.2998, 0.8439, 0.7893], ["O", 0.9202, 0.6041, 0.3498], ["Tb", 0.2841, 0.4747, 0.7653], ["Tb", 0.8929, 0.7321, 0.7064], ["O", 0.2839, 0.5606, 0.676], ["O", 0.1385, 0.2786, 0.7153], ["Tb", 0.6511, 0.3184, 0.4738], ["Tb", 0.1297, 0.9424, 0.5736], ["O", 0.7, 0.7112, 0.5685], ["Tb", 0.8341, 0.0836, 0.3253], ["O", 0.5207, 0.5556, 0.3484], ["Tb", 0.4834, 0.2452, 0.5998], ["O", 0.3539, 0.4786, 0.2223], ["O", 0.5139, 0.6031, 0.7448], ["O", 0.7361, 0.876, 0.6973], ["O", 0.7733, 0.553, 0.4974], ["O", 0.48, 0.3647, 0.5011], ["Tb", 0.6566, 0.9951, 0.4362], ["Tb", 0.1629, 0.7377, 0.3343], ["O", 0.0813, 0.7596, 0.8567], ["O", 0.2031, 0.389, 0.8585], ["Tb", 0.0297, 0.9193, 0.8128], ["Tb", 0.5615, 0.9615, 0.6899], ["Tb", 0.6686, 0.8063, 0.7833], ["Tb", 0.1661, 0.0467, 0.321], ["O", 0.7186, 0.3528, 0.5756], ["O", 0.2096, 0.1511, 0.4445], ["O", 0.8741, 0.373, 0.4644], ["O", 0.9366, 0.9535, 0.3392], ["O", 0.9986, 0.0245, 0.5395], ["O", 0.6344, 0.4016, 0.3955], ["O", 0.2683, 0.7563, 0.5707], ["Tb", 0.8753, 0.2759, 0.5505], ["Tb", 0.9793, 0.5476, 0.8041], ["O", 0.0101, 0.1594, 0.2535], ["Tb", 0.7693, 0.3708, 0.3368], ["O", 0.0732, 0.7261, 0.7419], ["O", 0.2045, 0.6092, 0.7997], ["O", 0.8192, 0.4753, 0.7348], ["O", 0.0833, 0.8441, 0.4938], ["O", 0.2812, 0.2939, 0.3154], ["Tb", 0.2769, 0.6061, 0.5118], ["O", 0.7424, 0.1565, 0.7297], ["H", 0.3901, 0.5789, 0.2226], ["H", 0.9776, 0.1034, 0.2201], ["H", 0.7846, 0.6449, 0.2315], ["H", 0.6584, 0.0191, 0.2221], ["H", 0.1936, 0.472, 0.8625], ["H", 0.1084, 0.7713, 0.8954], ["H", 0.4504, 0.9899, 0.8986], ["H", 0.6977, 0.9954, 0.902]]}, "definitions": "The barrier for holes is the channel's valence edge less the insulator's, and that for electrons is the insulator's conduction edge less the channel's. By our own rule, the glass's valence edge passes over one filled level for every 20 anions, which in oxides usually puts it 0.2 to 0.7 eV under the highest, and with nitrogen can put it further. Its conduction edge passes over up to as many empty levels that are spread over fewer than ten atoms.", "run_times": ["r²SCAN and HSE06 on the channel in our DFT code, 2 runs (3 to 12 atoms): 22 to 28 s each on 16 vCPUs (AMD EPYC, Intel Xeon).", "melt, quench and vibrations of the glass with PET-MAD, 6 runs (95 atoms): 2,027 to 2,539 s each on 4 vCPUs (AMD EPYC).", "r²SCAN relaxation of the glass in our DFT code, 6 runs (95 atoms): 109 to 561 s each on 16 vCPUs (AMD EPYC, Intel Xeon).", "levels of the glass in our DFT code, once with HSE06 and twice with dielectric-dependent PBE0, 6 runs (95 atoms): 208 to 405 s each on 16 vCPUs (AMD EPYC).", "melt and quench of the film with PET-MAD, 16 runs (117 atoms): 1,512 to 6,710 s each on 4 vCPUs (AMD EPYC).", "relaxation of the sheet on the film with PET-MAD and D3, 16 runs (153 atoms): 226 to 657 s each on 4 vCPUs (AMD EPYC, Intel Xeon).", "r²SCAN+rVV10 relaxation of the stack in our DFT code, 16 runs (153 atoms): 69 to 399 s each on 16 vCPUs (AMD EPYC, Intel Xeon)."]}